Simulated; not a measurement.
{"formula": "Cs8CmO6", "space_group": "P-1", "property": "electric field gradients and quadrupole couplings", "method": {"name": "r²SCAN+rVV10", "program": "dft", "known_error": "In our tests on 74 crystals, none a known magnet or with a U, 83 quadrupole couplings lay typically 10% from the measured ones, but small ones can be far off, and in four salts with nearly degenerate d orbitals Fe's Mössbauer splittings were mostly 1.6 to 3 times too large."}, "notes": ["The gradients are for atoms at rest. Vzz is the tensor's principal value of largest size. A coupling is the size of eQVzz/h, for the isotope's tabulated quadrupole moment Q (Stone, IAEA, INDC(NDS)-0833, 2021). A site's number counts its element's sites in the structure's order.", "Spin–orbit coupling is left out, which can move the gradients at and beside Cm. In our tests it moved some heavy elements' by next to nothing, and Bi's in Bi₂Se₃ by over half.", "The gradients are those of the magnetic state, whose order, uneven filling of the orbitals or slight distortion can give a site a gradient or an asymmetry that the structure's symmetry forbids. Where it makes a site's atoms differ, the largest is given. An NQR line leaves out the hyperfine field of that order, which would split it.", "The remaining notes are on the crystal's structure and ground state.", "Nearly all the compounds of Cm from which the hull is built are copies of like elements' compounds, so a missing competing phase is likelier than usual.", "A partly filled 5f shell has several states in r²SCAN, and a calculation can end in one that is up to 0.1 eV per atom above the lowest, with another gap and another ranking of the magnetic orders. An order of the 5f electrons can distort a crystal far more here than it really does: in our tests it strained a cubic one by 3.5%.", "The ground state's moments on curium are the spins alone, without the orbital moments that spin–orbit coupling brings. The real moments on curium, and their order, may be quite different, or they may vanish.", "r²SCAN puts the filled 5f levels of curium too high and the empty ones too low, so the real gap may be much wider than r²SCAN's, as it was by 1.5 to 2 eV in our tests of three dioxides.", "r²SCAN+rVV10 can choose the wrong magnetic order, or give one to a crystal that really has none."], "caution": "Some of these results are doubtful; see the notes after them.", "structure": {"cell": {"a": 7.158, "b": 7.186, "c": 10.037, "alpha": 110.74, "beta": 90.11, "gamma": 119.87}, "sites": [["Cs", "2i", 0.1017, 0.5502, 0.3168], ["Cs", "2i", 0.2391, 0.1324, 0.6822], ["Cs", "2i", 0.3275, 0.655, 0], ["Cs", "2i", 0.4475, 0.2053, 0.3086], ["Cm", "1a", 0, 0, 0], ["O", "2i", 0.0504, 0.8452, 0.1651], ["O", "2i", 0.199, 0.9123, 0.8654], ["O", "2i", 0.3128, 0.3736, 0.1642]], "relaxed_in": "r²SCAN+rVV10", "starting_structure": "a guess, made by putting other elements into another crystal's structure, with its cell estimated from like compounds, by learned potentials and a fit to DFT's volumes"}, "values": {"sites": {"Cs1": {"Vzz_1e21_V_per_m2": -11.0, "asymmetry": 0.29, "isotope": "133Cs", "quadrupole_coupling_size_MHz": 0.91, "highest_NQR_line_MHz": 0.193}, "Cs2": {"Vzz_1e21_V_per_m2": -11.0, "asymmetry": 0.16, "isotope": "133Cs", "quadrupole_coupling_size_MHz": 0.913, "highest_NQR_line_MHz": 0.195}, "Cs3": {"Vzz_1e21_V_per_m2": 17.0, "asymmetry": 0.16, "isotope": "133Cs", "quadrupole_coupling_size_MHz": 1.41, "highest_NQR_line_MHz": 0.302}, "Cs4": {"Vzz_1e21_V_per_m2": 8.07, "asymmetry": 1.0, "isotope": "133Cs", "quadrupole_coupling_size_MHz": 0.669, "highest_NQR_line_MHz": 0.128}, "Cm": {"Vzz_1e21_V_per_m2": null}, "O1": {"Vzz_1e21_V_per_m2": 1.27, "asymmetry": 0.34, "Vzz_axis": "towards a neighbouring Cm", "isotope": "17O", "quadrupole_coupling_size_MHz": 0.786, "highest_NQR_line_MHz": 0.231}, "O2": {"Vzz_1e21_V_per_m2": 6.61, "asymmetry": 0.05, "Vzz_axis": "towards a neighbouring Cm", "isotope": "17O", "quadrupole_coupling_size_MHz": 4.09, "highest_NQR_line_MHz": 1.23}, "O3": {"Vzz_1e21_V_per_m2": 1.28, "asymmetry": 0.43, "Vzz_axis": "towards a neighbouring Cm", "isotope": "17O", "quadrupole_coupling_size_MHz": 0.789, "highest_NQR_line_MHz": 0.229}}}, "ground_state": {"method": "r²SCAN+rVV10", "program": "dft", "energy_above_hull_meV_per_atom": 38, "magnetic_order": "ferromagnetic", "kind_of_order_is_decided_in_this_method": false}, "notes_on_the_results": {"notes": ["In 10²¹ V/m², Vzz comes out as −20.9 (asymmetry 0.60) at Cm. That isn't given as a value, since the f shell may be partly filled, and this calculation can't be relied on for which of its orbitals are filled.", "By Löwdin's projections, O1's p orbital along the axis of Vzz holds 1.62 electrons, and the two across it 1.63 each on average; O2's p orbital along the axis of Vzz holds 1.46 electrons, and the two across it 1.66 each on average; O3's p orbital along the axis of Vzz holds 1.61 electrons, and the two across it 1.63 each on average. These counts move charge from anions to cations, so they compare only between sites with like neighbours, and to about 0.03 electron. In our tests an imbalance of under 0.2 electron followed the gradient poorly.", "Where the asymmetry is near 1, Vzz's sign and axis say little.", "The remaining notes are on the crystal's structure and ground state.", "The crystal's relaxation began in space group R-3 with 15 atoms in the primitive cell, and didn't keep that symmetry.", "The magnetic order is undecided, since the lowest states are too close to rank with confidence. The spins lie 7.2 Å or more apart and hardly couple, so they would be paramagnetic at all but the lowest temperatures."]}, "run_times": {"this_property": ["r²SCAN+rVV10 single point with electric field gradients (15 atoms, 108 k-points, spin-polarised): 73 s on 16 vCPUs (Intel Xeon).", "r²SCAN+rVV10 single point (15 atoms, 108 k-points, spin-polarised): 66 s on 16 vCPUs (Intel Xeon).", "Together these used 37 vCPU-minutes."]}}